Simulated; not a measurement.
{"formula": "ZrAu4Al2", "space_group": "Pnma", "property": "plasma frequency and Fermi velocity", "method": {"name": "r²SCAN", "program": "The DFT code and BoltzTraP2 26.3.1", "known_error": "In our tests on 28 metals, its plasma frequencies missed the measured ones by 13% in the median and were mostly too high, most of all in the magnets Fe and FeSn, at 1.7 and 2.6 times the measured."}, "notes": ["BoltzTraP2 interpolated the bands from 1350 irreducible k-points. The sums over the Fermi surface are at 300 K, without spin–orbit coupling. The plasma frequency is Drude's, unscreened. All electrons are taken to have one mean free path λ, which isn't calculated. Correlations that make electrons heavier are left out."], "values": {"plasma_frequency_eV": 3.64, "rms_fermi_velocity_1e5_m_per_s": 5.16, "resistivity_times_mean_free_path_1e-16_ohm_m2": 20.4, "lowest_plasma_frequency_eV": 2.76, "highest_plasma_frequency_eV": 4.89, "resistivity_times_mean_free_path_along_best_axis_1e-16_ohm_m2": 12.0, "resistivity_times_mean_free_path_along_worst_axis_1e-16_ohm_m2": 34.1}, "structure": {"cell": {"a": 16.71, "b": 4.325, "c": 6.929}, "sites": [["Zr", "4c", 0.1444, 0.25, 0.0442], ["Au", "4c", 0.0658, 0.25, 0.4635], ["Au", "4c", 0.3041, 0.25, 0.2723], ["Au", "4c", 0.3144, 0.25, 0.8451], ["Au", "4c", 0.4635, 0.25, 0.3835], ["Al", "4c", 0.2125, 0.25, 0.5659], ["Al", "4c", 0.4647, 0.25, 0.7542]], "relaxed_in": "r²SCAN", "starting_structure": "a calculated one from the Alexandria database"}, "ground_state": {"method": "r²SCAN", "program": "dft", "energy_above_hull_meV_per_atom": 36, "magnetic_order": "none"}, "notes_on_the_results": {"notes": ["The plasma frequency is 4.89 eV along b, 2.88 along c and 2.76 along a, with a root mean square of 3.64. On their own k-mesh, these sums have 0.34 states per eV and atom at the Fermi level.", "The resistivity times λ is 12.0 × 10⁻¹⁶ Ω m² along b, 29.2 along c and 34.1 along a, with a harmonic mean of 20.4."]}, "run_times": {"this_property": ["r²SCAN single point with band energies, 11 runs (28 atoms, 100 k-points): from 31 s (bands at 36 k-points) to 4.0 min (bands at 320 k-points) on 16 vCPUs, summing to 26 min.", "BoltzTraP2, band interpolation and Boltzmann transport, 5 runs (28 atoms, 16 bands): from 3 s (36 irreducible k-points) to 15 s (1,350 irreducible k-points) on 4 vCPUs (Intel Xeon), summing to 33 s.", "Together these used 6.9 vCPU-hours."]}}